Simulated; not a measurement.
{"formula": "Ba2SrCaSb2O", "space_group": "Immm", "property": "Seebeck coefficient against doping and temperature", "of": {"carriers": "electrons"}, "method": {"name": "Boltzmann equation at a constant relaxation time, on HSE06's bands with spin–orbit coupling, as our own script fitted them to its levels and r²SCAN's", "program": "The DFT code and BoltzTraP2 26.3.1", "known_error": "In our tests on 16 doped crystals with gaps under 1 eV in r²SCAN, it missed 66 measured coefficients by 20 μV/K in the median, and nine in ten by under 70. Our checks add no k-points between the lines that a note describes, so a value can occasionally be off by several times what they show, above all where many bands cross near an edge, as in a supercell."}, "notes": ["Each mass is that of one parabolic band with as many electrons and the same conductivity or Seebeck coefficient. Those are of the electrons alone, and count the undoped crystal's own among them.", "The values without an axis are for grains of all orientations side by side.", "While one sign of carrier conducts, the coefficient depends on how the relaxation time changes with energy, and not on its length. The second set of values has scattering in proportion to the density of states, which in doped crystals missed measurements by more, nearly always falling short, and sometimes had the wrong sign.", "The highest power factor is sought among the dopings of 10¹⁷ to 10²¹ per cm³ that give the coefficient the carriers' own sign, and leave the Fermi level within 0.5 eV of the gap.", "Doping only moves the Fermi level in the static crystal's bands, which is crude at 10²¹ per cm³. Phonon drag and polarons are left out, and whether the crystal can be so doped or so heated isn't calculated.", "The remaining notes are on the crystal's structure and ground state.", "Without spin–orbit coupling, a narrow gap in r²SCAN+rVV10 of a compound of Sb, Te, Hg or Tl can be too wide as well as too narrow.", "With spin–orbit coupling a gap in r²SCAN+rVV10 is usually too narrow, so it needn't be nearer the real one than the gap without."], "caution": "Some of these results are doubtful; see the notes after them.", "structure": {"cell": {"a": 4.924, "b": 5.021, "c": 17.775}, "sites": [["Ba", "4i", 0, 0, 0.3338], ["Sr", "2b", 0, 0.5, 0.5], ["Ca", "2d", 0.5, 0, 0.5], ["Sb", "4i", 0, 0, 0.1302], ["O", "2c", 0.5, 0.5, 0]], "relaxed_in": "r²SCAN+rVV10", "starting_structure": "a calculated one from the Open Quantum Materials Database"}, "values": {"net_doping_per_cm3": [1e+18, 1e+19, 1e+20, 1e+21], "seebeck_coefficient_microvolt_per_K": {"300 K": [-324, -145, -42, null], "600 K": [-417, -227, -82, null], "900 K": [-424, -282, -119, null]}, "seebeck_coefficient_with_scattering_by_density_of_states_microvolt_per_K": {"300 K": [-272, -101, -12, null], "600 K": [-359, -170, -31, null], "900 K": [-383, -217, -57, null]}, "seebeck_coefficient_by_axis_microvolt_per_K": {"a": {"300 K": [-322, -143, -40, null], "600 K": [-415, -225, -82, null], "900 K": [-402, -280, -120, null]}, "b": {"300 K": [-324, -146, -44, null], "600 K": [-420, -229, -87, null], "900 K": [-442, -286, -124, null]}, "c": {"300 K": [-329, -150, -38, null], "600 K": [-420, -228, -61, null], "900 K": [-450, -267, -80, null]}}, "conductivity_over_relaxation_time_1e18_per_ohm_m_s": {"300 K": [0.13, 1.2, 9.3, null], "600 K": [0.12, 1.1, 8.8, null], "900 K": [0.11, 1.0, 8.2, null]}, "conductivity_over_relaxation_time_by_axis_1e18_per_ohm_m_s": {"a": {"300 K": [0.19, 1.8, 13, null], "600 K": [0.16, 1.6, 12, null], "900 K": [0.16, 1.4, 11, null]}, "b": {"300 K": [0.18, 1.7, 13, null], "600 K": [0.16, 1.5, 13, null], "900 K": [0.15, 1.4, 12, null]}, "c": {"300 K": [0.028, 0.27, 2.2, null], "600 K": [0.026, 0.25, 2.0, null], "900 K": [0.024, 0.22, 1.6, null]}}, "undoped_seebeck_coefficient_microvolt_per_K": {"600 K": -44, "900 K": -46}, "undoped_seebeck_coefficient_with_scattering_by_density_of_states_microvolt_per_K": {"600 K": -280, "900 K": -205}, "undoped_seebeck_coefficient_by_axis_microvolt_per_K": {"a": {"600 K": 101, "900 K": 66}, "b": {"600 K": -186, "900 K": -156}, "c": {"600 K": -531, "900 K": -420}}, "undoped_conductivity_over_relaxation_time_1e18_per_ohm_m_s": {"600 K": 0.0022, "900 K": 0.044}, "undoped_conductivity_over_relaxation_time_by_axis_1e18_per_ohm_m_s": {"a": {"600 K": 0.0036, "900 K": 0.072}, "b": {"600 K": 0.0026, "900 K": 0.053}, "c": {"600 K": 0.00032, "900 K": 0.0062}}, "undoped_carriers_of_each_sign_per_cm3": {"600 K": 1e+16, "900 K": 2.4e+17}, "fermi_level_above_the_conduction_band_bottom_eV": {"300 K": [-0.03, 0.05, 0.24, null], "600 K": [-0.12, 0.01, 0.23, null], "900 K": [-0.24, -0.05, 0.2, null]}, "conductivity_mass_in_electron_masses": {"300 K": [0.22, 0.23, 0.3, null], "600 K": [0.24, 0.25, 0.32, null], "900 K": [0.28, 0.28, 0.34, null]}, "seebeck_mass_in_electron_masses": {"300 K": [0.26, 0.27, 0.3, null], "600 K": [0.28, 0.28, 0.31, null], "900 K": [0.29, 0.29, 0.32, null]}, "highest_power_factor_over_relaxation_time_1e10_W_per_m_K2_s": {"300 K": 2.6, "600 K": 6.9, "900 K": 12}, "doping_at_that_power_factor_per_cm3": {"300 K": 1e+19, "600 K": 3e+19, "900 K": 7e+19}, "seebeck_coefficient_at_that_power_factor_microvolt_per_K": {"300 K": -135, "600 K": -142, "900 K": -144}, "gap_of_these_bands_eV": 0.76}, "ground_state": {"method": "r²SCAN+rVV10", "program": "dft", "energy_above_hull_meV_per_atom": 9, "magnetic_order": "none"}, "notes_on_the_results": {"notes": ["The bands are r²SCAN's, corrected by a fit to HSE06's own levels at 49 k-points. Near the edges the fit misses a point that is left out of it by about 1 meV, on average.", "The bands have a gap of 0.76 eV, against a gap of 0.56 eV in r²SCAN with spin–orbit coupling. HSE06 was made self-consistent on a thin k-mesh, which can widen a narrow gap by about 0.05 eV.", "Within 0.3 eV of their bottom, the conduction bands have minima at the zone-boundary point k = (0, 0, 1) (one valley). Here k is in the reciprocal axes of the conventional cell. Valleys with a barrier of under 15 meV between them count as one. Where two bands cross, the interpolation can make the crossing look like a valley.", "The sums count the calculated bands' states within 1.2 eV of the band edges, with BoltzTraP2's limit on the Fermi function's argument (fd._FD_XMAX) set to 60. For the second set, our script finds the mean squared velocity at each energy in bins of 0.005 meV, on up to eight randomly shifted k-meshes.", "BoltzTraP2 interpolated the bands from 195 k-points that symmetry leaves distinct, and misses further points near the edges by about 1 meV. The crystal's lattice planes lie up to 8.9 Å apart, so each k-point near a band edge was put on a line of 16 across the zone, at right angles to those planes. As a check, the sums were repeated with lines of half as many, and with a Fourier series that is smoother from one line to the next, each time with other random shifts. That changes the given tables of Seebeck coefficients and conductivities by 1% or less, with a coefficient's size taken as at least 86 μV/K and at most 500.", "The undoped crystal's own electrons and holes change the coefficient by 10 μV/K or more up to 10¹⁸ per cm³ at 900 K, and the second set's often at heavier doping and lower temperature too. Those values hang on the gap, and on giving electrons and holes the same relaxation time.", "The undoped values hang on the gap, and the coefficient above all on the assumption that electrons and holes have the same relaxation time. At 600 K they hold only for a perfect crystal, since a real one's defects can outnumber so few carriers. At 300 K so few carriers cross the gap that they aren't given.", "A null Seebeck coefficient at one doping is where the Fermi level would lie over 0.5 eV beyond the gap, which wasn't calculated."]}, "run_times": {"this_property": ["r²SCAN single point, 2 runs (7 atoms): 9 s (48 k-points) and 17 s (240 k-points) on 4 vCPUs (AMD EPYC).", "r²SCAN single point with band energies, 2 runs (7 atoms, 100 k-points): 12 s (bands at 4 k-points) and 22 s (bands at 98 k-points) on 4 vCPUs (AMD EPYC).", "r²SCAN+SOC single point with band energies, 5 runs (7 atoms, 120 k-points): from 7 s (bands at 10 k-points) to 16 s (bands at 48 k-points) on 16 vCPUs, summing to 54 s.", "Gaussian-process model of a hybrid's correction to the bands, 3 runs: 1 s each on 4 vCPUs (Intel Xeon), summing to 3 s.", "HSE06+SOC single point with band energies, 2 runs (7 atoms, 25 k-points, light settings): 49 s (bands at 18 k-points) and 73 s (bands at 22 k-points) on 16 vCPUs (AMD EPYC).", "r²SCAN+SOC single point with band energies (7 atoms, 120 k-points, bands at 109 k-points): 1.8 min on 16 vCPUs (Intel Xeon).", "BoltzTraP2, band interpolation and Boltzmann transport, 3 runs (7 atoms, 7 bands): from 23 s to 25 s (both of those: 195 irreducible k-points) on 4 vCPUs (AMD EPYC), summing to 72 s.", "BoltzTraP2, band interpolation and search for valleys (7 atoms, 7 bands, 92 irreducible k-points): 12 s on 4 vCPUs (AMD EPYC).", "Together these used 85 vCPU-minutes."]}}